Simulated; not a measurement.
{"fragment": "CH3CC", "formula": "C3H3", "face": "η₂-CuAl(001)", "about": "Part of a network of reactions for the thermal atomic layer deposition of CuAl on itself. The slab was cut from the crystal at rev-vdW-DF2's lattice (a = 12.064, b = 4.085, c = 6.914 Å), and is 11.3 Å thick, with its lowest 70% of atoms held and Al and Cu outermost. That cell is monoclinic, with β = 124.9°. In rev-vdW-DF2 it had the lowest surface energy of 43 endings of 6 low-index faces that aren't polar, each in its smallest cell, at chemical potentials midway between those of the film's equilibria with its two neighbouring solids. In rev-vdW-DF2's tests of this slab with Cl, CO and an adatom, a finer k-mesh than the energies' moved an energy of adsorption by up to 0.02 eV (1.6%), a wider cell (where the site was the same) by 0.01 eV (1.1%), and more held layers by 0.05 eV (3.6%), where the percentages are of those energies' mean size. The film is taken to be this form of the crystal, though it may grow in another, or be amorphous.", "method": "Plane-wave PAW DFT. rev-vdW-DF2 made the structures and vibrations, from starts that learned potentials proposed, and r²SCAN+rVV10, optB88-vdW and RPBE are single points on those structures. optB88-vdW is close kin to rev-vdW-DF2, so their agreement shows little, and RPBE has no dispersion, so it binds large fragments too weakly. A star marks what is adsorbed. Each fragment is alone in its cell on a clean face, where a film that grows is crowded and rough. Energies are electronic, with no zero-point energy unless they say so. The slab is Al60Cu55, with its lowest 80 atoms held, in a cell of 1.23 nm² by 30 Å, with a dipole correction. Its k-mesh is 2×2 shifted for structures and 3×3 shifted for energies, which are extrapolated from a Gaussian smearing of 0.2 eV. Each energy had a search for lower electronic states. rev-vdW-DF2's also tested for a magnet, and the other methods have spin only where it found one. Free molecules and solids were relaxed in rev-vdW-DF2 too, in cells and meshes of their own, and each method has one cutoff for them and the slab. Atoms count as bonded within 1.22 times the sum of their covalent radii plus 0.1 Å, and hollows of different stacking aren't told apart. Wavenumbers are with the slab held still, so by the reduced mass the stretch of a bond to one of its atoms is too low, by up to about half where that atom is much the lighter.", "search": "The learned potential PET-MAD relaxed 112 starts, which were made by docking it at random sites. It then tried 64 changes to the lowest. Another learned potential relaxed 144 more starts. DFT relaxed 5 of the proposed structures.", "known_errors": ["Against 9 binding energies of H, O and small molecules on Ru, Rh and Ir, derived from measurements, the mean absolute error was 0.33 eV (29% of the mean size) in rev-vdW-DF2, 0.49 (43%) in r²SCAN+rVV10, 0.33 (29%) in optB88-vdW and 0.29 (25%) in RPBE. In rev-vdW-DF2, all of them were too strong. RPBE's error is mostly that of NH₃ and two alkanes, which it binds too weakly or not at all. In rev-vdW-DF2, 7 differences between them of over 0.2 eV (0.61 on average) were 25% off, and 100% had the right sign. So rev-vdW-DF2 missed our pass mark (0.2 eV and 25%, with differences under 50% off and 85% right in sign). Trends between faces are barely tested. No measured case had a halogen, a precursor or a large ligand, or was on Mo or a compound.", "A random 75 early fragments were searched again, about three times as hard and from another seed. In rev-vdW-DF2 that found a state over 0.1 eV lower (3% of a mean formation energy) in 6 of them, by at most 0.8 eV. The larger ones among them had had about 50 to 65 starts on PET-MAD, where later ones have 112."], "formation_energy_eV": {"reaction": "3 CH4(g) → CH3CC* + 4.5 H2(g)", "rev-vdW-DF2": 3.88, "r²SCAN+rVV10": 4.33, "optB88-vdW": 3.71, "RPBE": 4.52, "range": "0.81 eV, 20% of their mean size (0.62 eV without RPBE)", "signs": "agree"}, "in_rev-vdW-DF2": {"bonded": "C to 2 Al; C to 1 Al", "bonds_to_the_slab_Å": {"C1–Al(s)": [2.0, 2.41], "C2–Al(s)": [2.33]}, "own_bonds_Å": {"C1–C2": 1.25, "C2–C3": 1.46, "C3–H4": 1.1, "C3–H5": 1.1, "C3–H6": 1.1}, "bader_charge_e": -0.97, "bader_charges_e": {"C1": -0.64, "C2": -0.53, "C3": 0.08, "H4": 0.04, "H5": 0.04, "H6": 0.04}, "work_function_eV": {"clean": 4.09, "with_it": 3.76}, "largest_move_of_a_slab_atom_Å": 0.42, "wavenumbers_cm-1": "51 105 124 188 201 246 342 360 936 995 1019 1355 1412 1419 1998 2930 2990 2995", "poses_and_their_eV_above_it_on_the_structures_mesh": [["C to 2 Al; C to 1 Al", 0.0], ["C to 1 Al and 2 Cu; C to 1 Al", 0.12], ["C to 1 Al", 0.15], ["C to 2 Al and 2 Cu; C to 1 Al and 1 Cu", 0.24]], "structure_Å": "C1 0.00 0.00 1.61; C2 0.99 0.34 2.29; C3 1.95 0.63 3.36; H4 2.25 1.69 3.34; H5 1.49 0.41 4.34; H6 2.86 0.02 3.26; Al(s) 1.71 0.80 0.12; Al(s) -1.31 -0.65 0.25"}, "run_times": ["a search for a fragment's poses with the learned potential PET-MAD (121 atoms): 547 s on 16 vCPUs (AMD EPYC).", "relaxations with a learned potential, and not DFT (121 atoms): 27 s on one shared H100.", "rev-vdW-DF2 relaxation of a slab, 6 runs (115 to 121 atoms): 109 to 358 s each on 16 vCPUs (AMD EPYC, Intel Xeon).", "rev-vdW-DF2 single point on a slab, with a search for lower electronic states, 3 runs (115 to 121 atoms): 36 to 521 s each on 16 vCPUs (AMD EPYC).", "r²SCAN+rVV10 single point on a slab, with a search for lower electronic states, 2 runs (115 to 121 atoms): 228 to 470 s each on 16 vCPUs (AMD EPYC, Intel Xeon).", "optB88-vdW single point on a slab, with a search for lower electronic states, 2 runs (115 to 121 atoms): 126 to 135 s each on 16 vCPUs (AMD EPYC, Intel Xeon).", "RPBE single point on a slab, with a search for lower electronic states, 2 runs (115 to 121 atoms): 74 to 85 s each on 16 vCPUs (AMD EPYC).", "rev-vdW-DF2 force constants of an adsorbate by finite differences in the DFT code (121 atoms): 1,393 s on 16 vCPUs (Intel Xeon)."]}